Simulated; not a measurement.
{"formula": "C14H20N2O", "space_group": "P-1", "property": "spin–orbit splittings at the band edges", "method": {"name": "r²SCAN with spin–orbit coupling", "program": "dft", "known_error": "In our tests on 11 semiconductors with no atom heavier than tellurium, r²SCAN's split-off energies were typically 5% under the measured ones (in Carrier and Wei, arXiv:cond-mat/0403409), while its gaps are usually too narrow, and its spin splittings have had only one test against measurement (Sakano et al., arXiv:1205.3005)."}, "notes": ["The bands, and so the gap, were made self-consistent with spin–orbit coupling, with no atom moved.", "The crystal has an inversion, which with time reversal keeps every level twofold, so no band's spins are split.", "Coordinates of k are in the reciprocal axes of the conventional cell.", "The remaining notes are on the crystal's structure and ground state.", "In a crystal of molecules, the gap in r²SCAN+rVV10 was typically 35 to 45% narrower than by G₀W₀ in our tests."], "structure": {"cell": {"a": 6.371, "b": 9.823, "c": 9.659, "alpha": 85.7, "beta": 71.44, "gamma": 80.37}, "sites": [["C", "2i", 0, 0.2009, 0.2666], ["C", "2i", 0.0143, 0.6828, 0.8472], ["C", "2i", 0.0538, 0.274, 0.3863], ["C", "2i", 0.0508, 0.4252, 0.3299], ["C", "2i", 0.092, 0.8605, 0.1684], ["C", "2i", 0.1349, 0.9475, 0.2785], ["C", "2i", 0.1543, 0.4074, 0.1644], ["C", "2i", 0.1952, 0.5167, 0.6554], ["C", "2i", 0.2375, 0.5879, 0.7807], ["C", "2i", 0.283, 0.2008, 0.3844], ["C", "2i", 0.3255, 0.7883, 0.0846], ["C", "2i", 0.3549, 0.8732, 0.3049], ["C", "2i", 0.4355, 0.7487, 0.2044], ["C", "2i", 0.4895, 0.0159, 0.7347], ["H", "2i", -0.0146, 0.7844, 0.2274], ["H", "2i", 0.0095, 0.2785, 0.0451], ["H", "2i", -0.0056, 0.9606, 0.3807], ["H", "2i", 0.0061, 0.9237, 0.099], ["H", "2i", 0.0614, 0.7327, 0.503], ["H", "2i", 0.1331, 0.485, 0.3818], ["H", "2i", 0.1567, 0.8419, 0.6938], ["H", "2i", 0.1424, 0.5057, 0.1042], ["H", "2i", 0.2196, 0.4043, 0.6675], ["H", "2i", 0.2717, 0.5118, 0.8622], ["H", "2i", 0.3082, 0.5414, 0.5483], ["H", "2i", 0.3278, 0.3561, 0.131], ["H", "2i", 0.3226, 0.7003, 0.023], ["H", "2i", 0.3303, 0.8427, 0.419], ["H", "2i", 0.3786, 0.6452, 0.7405], ["H", "2i", 0.3729, 0.029, 0.8455], ["H", "2i", 0.3777, 0.6559, 0.2643], ["H", "2i", 0.3818, 0.2731, 0.8379], ["H", "2i", 0.4177, 0.861, 0.0069], ["H", "2i", 0.3977, 0.0138, 0.6572], ["O", "2i", 0.3909, 0.221, 0.4639], ["N", "2i", 0.1866, 0.0858, 0.2145], ["N", "2i", 0.3576, 0.1113, 0.272]], "relaxed_in": "r²SCAN+rVV10", "starting_structure": "a measured one from the Crystallography Open Database"}, "values": {"r²SCAN_gap_without_the_coupling_eV": 4.13, "r²SCAN_gap_with_the_coupling_eV": 4.13, "valence_top_at": "Γ", "conduction_bottom_at": "zone-boundary point k = (0.5, 0, 0.5)", "valence_spin_splitting_meV": 0, "valence_spin_splitting_coefficient_α_eV_Å": 0, "conduction_spin_splitting_meV": 0, "conduction_spin_splitting_coefficient_α_eV_Å": 0}, "ground_state": {"method": "r²SCAN+rVV10", "program": "dft", "energy_above_hull_meV_per_atom": 148, "magnetic_order": "none"}, "notes_on_the_results": {"notes": ["Without the coupling, neither edge is a threefold level that lies clear of the other bands, so no split-off energy is given.", "The remaining notes are on the crystal's structure and ground state.", "Its volume ends 6% smaller than in the measured structure from which it began. The calculation leaves out thermal and zero-point expansion."]}, "run_times": {"this_property": ["r²SCAN single point, 2 runs (74 atoms): 9 s (18 k-points) and 15 s (84 k-points) on 16 vCPUs.", "r²SCAN single point with band energies, 3 runs (74 atoms, 18 k-points): from 12 s to 30 s (both of those: bands at 30 k-points) on 16 vCPUs, summing to 61 s.", "r²SCAN+SOC single point with band energies (74 atoms, 18 k-points, with a search for the band edges over many further k-points): 33 s on 16 vCPUs (Intel Xeon).", "Together these used 31 vCPU-minutes."]}}